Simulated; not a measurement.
{"formula": "TiB", "space_group": "Pnma", "property": "a calculation that gave no result", "of": {"calculation": "a core-hole calculation", "settings": {"element": "Ti", "functional": "hse06"}}, "method": {"name": "a core-hole calculation in HSE06, for the crystal as relaxed in r²SCAN", "program": "dft"}, "structure": {"cell": {"a": 6.102, "b": 3.048, "c": 4.557}, "sites": [["Ti", "4c", 0.1776, 0.25, 0.1225], ["B", "4c", 0.0301, 0.25, 0.5995]], "relaxed_in": "r²SCAN", "starting_structure": "a measured one from the Crystallography Open Database"}, "ground_state": {"method": "r²SCAN", "program": "dft", "energy_above_hull_meV_per_atom": 0, "magnetic_order": "none"}, "notes_on_the_results": {"notes": ["The DFT code gave no binding energy, since with the hole the supercell's moments or occupations changed by more than it allows for a hole."]}, "run_times": {"this_calculation": ["HSE06 single point (8 atoms, 256 k-points): 37 s on 16 vCPUs (AMD EPYC).", "HSE06 ΔSCF core-level binding energy from a ground state and a spin-polarised core-hole run, with its final state rejected (32 atoms, 4×4×4 k-mesh): 26 min on 16 vCPUs (AMD EPYC).", "Together these used 7.2 vCPU-hours."]}}